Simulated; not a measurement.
{"formula": "C2H7CoO8P", "space_group": "P2_1/c", "property": "electric field gradients and quadrupole couplings", "method": {"name": "r²SCAN+U+rVV10 (U = 2.3 eV on Co)", "program": "dft", "known_error": "In our tests on 74 crystals, none a known magnet or with a U, 83 quadrupole couplings lay typically 10% from the measured ones, but small ones can be far off, and in four salts with nearly degenerate d orbitals Fe's Mössbauer splittings were mostly 1.6 to 3 times too large."}, "notes": ["The gradients are for atoms at rest. Vzz is the tensor's principal value of largest size. A coupling is the size of eQVzz/h, for the isotope's tabulated quadrupole moment Q (Stone, IAEA, INDC(NDS)-0833, 2021). A site's number counts its element's sites in the structure's order.", "The gradients are those of the magnetic state, whose order, uneven filling of the orbitals or slight distortion can give a site a gradient or an asymmetry that the structure's symmetry forbids. Where it makes a site's atoms differ, the largest is given. An NQR line leaves out the hyperfine field of that order, which would split it.", "Our tests had no ²H. Where water or a CH₃, NH₃ or NH₄ group turns, a measured coupling is an average, and can be far smaller.", "The remaining notes are on the crystal's structure and ground state.", "In our tests on oxides, the gap in r²SCAN with a U missed measured ones by 0.5 eV on average, and was about as often too wide as too narrow.", "r²SCAN+U+rVV10 can choose the wrong magnetic order, or give one to a crystal that really has none."], "caution": "Some of these results are doubtful; see the notes after them.", "structure": {"cell": {"a": 5.627, "b": 15.273, "c": 7.739, "beta": 108.85}, "sites": [["Co", "4e", 0.2275, 0.1341, 0.4779], ["H", "4e", 0.0083, 0.7237, 0.7522], ["H", "4e", 0.0384, 0.5696, 0.8269], ["H", "4e", 0.2193, 0.6306, 0.9758], ["H", "4e", 0.2167, 0.699, 0.4945], ["H", "4e", 0.2696, 0.0704, 0.9973], ["H", "4e", 0.4577, 0.5195, 0.1435], ["H", "4e", 0.4545, 0.5574, 0.7179], ["C", "4e", 0.1395, 0.5751, 0.3589], ["C", "4e", 0.2094, 0.671, 0.3627], ["P", "4e", 0.4787, 0.1824, 0.166], ["O", "4e", 0.024, 0.0453, 0.2823], ["O", "4e", 0.0335, 0.7162, 0.2141], ["O", "4e", 0.0489, 0.6274, 0.8861], ["O", "4e", 0.2593, 0.5304, 0.4946], ["O", "4e", 0.2774, 0.1371, 0.0018], ["O", "4e", 0.4227, 0.2219, 0.6662], ["O", "4e", 0.4488, 0.044, 0.6552], ["O", "4e", 0.5028, 0.1356, 0.3458]], "relaxed_in": "r²SCAN+U+rVV10 (U = 2.3 eV on Co)", "starting_structure": "a measured one from the Crystallography Open Database"}, "values": {"sites": {"Co": {"Vzz_1e21_V_per_m2": -11.2, "asymmetry": 0.46, "Vzz_axis": "at 47° to its shortest bond (to O)", "isotope": "59Co", "quadrupole_coupling_size_MHz": 114, "highest_NQR_line_MHz": 23.9}, "H1": {"Vzz_1e21_V_per_m2": 3.09, "asymmetry": 0.17, "isotope": "2H", "quadrupole_coupling_size_MHz": 0.213, "highest_NQR_line_MHz": 0.169}, "H2": {"Vzz_1e21_V_per_m2": 3.23, "asymmetry": 0.11, "isotope": "2H", "quadrupole_coupling_size_MHz": 0.223, "highest_NQR_line_MHz": 0.173}, "H3": {"Vzz_1e21_V_per_m2": 3.16, "asymmetry": 0.12, "isotope": "2H", "quadrupole_coupling_size_MHz": 0.219, "highest_NQR_line_MHz": 0.17}, "H4": {"Vzz_1e21_V_per_m2": 2.59, "asymmetry": 0.09, "isotope": "2H", "quadrupole_coupling_size_MHz": 0.179, "highest_NQR_line_MHz": 0.138}, "H5": {"Vzz_1e21_V_per_m2": 2.18, "asymmetry": 0.13, "isotope": "2H", "quadrupole_coupling_size_MHz": 0.151, "highest_NQR_line_MHz": 0.118}, "H6": {"Vzz_1e21_V_per_m2": 3.56, "asymmetry": 0.14, "isotope": "2H", "quadrupole_coupling_size_MHz": 0.246, "highest_NQR_line_MHz": 0.193}, "H7": {"Vzz_1e21_V_per_m2": 3.48, "asymmetry": 0.14, "isotope": "2H", "quadrupole_coupling_size_MHz": 0.241, "highest_NQR_line_MHz": 0.189}, "C1": {"Vzz_1e21_V_per_m2": 3.73, "asymmetry": 0.36}, "C2": {"Vzz_1e21_V_per_m2": 3.91, "asymmetry": 0.16}, "P": {"Vzz_1e21_V_per_m2": 2.96, "asymmetry": 0.73}, "O1": {"Vzz_1e21_V_per_m2": 9.91, "asymmetry": 1.0, "isotope": "17O", "quadrupole_coupling_size_MHz": 6.14, "highest_NQR_line_MHz": 1.62}, "O2": {"Vzz_1e21_V_per_m2": -16.8, "asymmetry": 0.86, "isotope": "17O", "quadrupole_coupling_size_MHz": 10.4, "highest_NQR_line_MHz": 2.82}, "O3": {"Vzz_1e21_V_per_m2": -11.3, "asymmetry": 0.85, "isotope": "17O", "quadrupole_coupling_size_MHz": 7.02, "highest_NQR_line_MHz": 1.9}, "O4": {"Vzz_1e21_V_per_m2": -11.2, "asymmetry": 0.78, "isotope": "17O", "quadrupole_coupling_size_MHz": 6.91, "highest_NQR_line_MHz": 1.89}, "O5": {"Vzz_1e21_V_per_m2": 11.2, "asymmetry": 0.64, "isotope": "17O", "quadrupole_coupling_size_MHz": 6.95, "highest_NQR_line_MHz": 1.95}, "O6": {"Vzz_1e21_V_per_m2": 8.33, "asymmetry": 0.17, "isotope": "17O", "quadrupole_coupling_size_MHz": 5.15, "highest_NQR_line_MHz": 1.54}, "O7": {"Vzz_1e21_V_per_m2": -14.7, "asymmetry": 0.61, "isotope": "17O", "quadrupole_coupling_size_MHz": 9.11, "highest_NQR_line_MHz": 2.57}, "O8": {"Vzz_1e21_V_per_m2": 7.91, "asymmetry": 0.29, "isotope": "17O", "quadrupole_coupling_size_MHz": 4.9, "highest_NQR_line_MHz": 1.45}}}, "ground_state": {"method": "r²SCAN+U+rVV10", "program": "dft", "energy_above_hull_meV_per_atom": 90, "magnetic_order": "antiferromagnetic", "kind_of_order_is_decided_in_this_method": false}, "notes_on_the_results": {"notes": ["By Löwdin's projections, Co's d orbitals hold 7.20 electrons, and dxy + dx²−y² − (dxz + dyz)/2 − dz² is −0.35, with z along the axis of Vzz. These counts move charge from anions to cations, so they compare only between sites with like neighbours, and to about 0.03 electron. A positive imbalance makes Vzz more positive, but uneven p orbitals, which aren't counted, often outweigh it.", "Where the asymmetry is near 1, Vzz's sign and axis say little.", "The remaining notes are on the crystal's structure and ground state.", "The magnetic order is undecided, since the lowest states are too close to rank with confidence.", "The gap depends on the order: in r²SCAN+U+rVV10 and on the same k-points, another state, with a net moment of 1.5 μB per formula unit, has a gap that is 0.08 eV narrower.", "The electrons with a U may settle in several states, and this is the lowest that a search found in this cell."]}, "run_times": {"this_property": ["r²SCAN+U+rVV10 single point with electric field gradients (76 atoms, 72 k-points, spin-polarised): 1.9 min on 16 vCPUs (AMD EPYC).", "r²SCAN+U+rVV10 single point (76 atoms, 72 k-points, spin-polarised): 7.4 min on 16 vCPUs (Intel Xeon).", "Together these used 2.5 vCPU-hours."]}}